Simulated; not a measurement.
{"material": "amorphous La₂O₃", "defect": "Mn in place of La", "method": "These results are calculated by density functional theory, in the hybrid HSE06 unless a key names another functional. The film is modelled by 6 periodic cells, with no surface, which were chosen from 9 for a low energy and a wide gap. First the learned potential PET-MAD-S 1.6 quenched them from the melt at about 400 K/ps, with springs to keep hot anions from pairing. r²SCAN then aged each by keeping whichever of over 100 local disturbances lowered it, and r²SCAN+rVV10 relaxed it to zero stress. Plain r²SCAN then relaxed its atoms once more. Each site is a random La atom of a cell. The film only relaxes about the defect, and isn't melted or annealed with it, so an impurity that was there during growth may be bonded otherwise. Our plane-wave PAW DFT code relaxed each charge at fixed volume and spin, first in r²SCAN (500 eV) from distorted starts and from the neighbouring charges' structures, and then in HSE06 (450 eV) from the best of those, at Γ. Spin–orbit coupling and zero-point motion are left out. Charged cells have Kumagai and Oba's correction, and vertical levels that of Gake et al., both in our own code, with the film's dielectric constants from perturbation theory in r²SCAN, at Γ in one to three of its cells.", "known_error": "In our tests, mostly on vacancies, H and main-group guests in oxides and nitrides, a site's thermodynamic level in HSE06 moved by 0.05 eV in VASP at the same structures (root mean square), by 0.2 in a cell four times as large, and by 0.2 with 60% more starts, which moved a mean of six sites by 0.1. Most hardly moved, and a few by 1 eV or more. Those starts moved HSE06's vertical levels by 0.4 eV, and formation energies in both HSE06 and r²SCAN by 0.2, apart from two sites in Si₃N₄. Where we compared them, HSE06's gaps of such cells lay from about 1.5 eV under measured ones (SiO₂ and AlN) to about 1 over (Nb₂O₅), so whether a level near an edge is in a real film's gap isn't settled.", "check_against_measurements": "In HSE06, eleven vertical levels in amorphous oxides were 0.9 eV from measured absorption, photoemission and detrapping energies (root mean square), which misses our bar of 0.6, though an absorption also has the attraction that these leave out. The error in a change was 1.2 eV, against 2.1 for predicting none. HSE06's thermodynamic levels in two silicate glasses failed against redox potentials in melts: under 80% of pairs were in order, and changes were worse than predicting none. A melt compensates each charge and these cells don't, and the errors follow the defect's charge, by about 1 eV for each unit.", "definitions": "A level is the Fermi level at which two relaxed charges are equal in energy, whatever barrier lies between them. A vertical level keeps the atoms of its first charge, and has no attraction between electron and hole. Each method's edges are its own highest filled and lowest empty levels of the same cell with nothing added. They can be tail states, and they and the film's own traps can lie on the miscoordinated atoms that a fast quench leaves. U is the level at which a charge gains an electron less that at which it loses one. It is given only at sites where every carrier is on or beside the defect, and the spin on the Mn changes in both steps with no bond between anions made or broken, so its mean needn't be the difference of the mean levels. A carrier counts as spread if under about half of it lies in a sphere of 15 atoms' volume. So small a cell can't hold a shallow, hydrogen-like state. A state with no unpaired electron is spin-restricted. Each method has its own state of each charge, which is the lowest that it found, except that one with a spread carrier has to be 0.7 eV lower to count, and one with a carrier trapped elsewhere 0.5 eV. Charges that weren't tried can be lower, as the film itself can trap further carriers. A bond is any contact within 0.45 Å of the covalent radii's sum that no third atom bridges at over 80°. Formation energies have the Fermi level at the method's own valence edge, and exchange atoms with δ-Mn and double hcp La. They leave out what the glass itself gained, where undoing the defect shows a gain. If the Mn held all the change, its formal valence would be the charge plus 3. An atom's spin or share is that in its Voronoi cell.", "charges_tried": ["+2", "+1", "0", "−1"], "site": "3 of 6", "place_angstrom": [0.61, 5.46, 6.5], "bonds_of_the_La_that_was_there_in_r2scan": "O at 2.35, O at 2.38, O at 2.40, O at 2.52, O at 2.52, O at 2.65 Å", "the_host_cells_atoms_by_number_of_bonds_in_r2scan": {"La": {"5": 4, "6": 26, "7": 11, "8": 1}, "O": {"3": 3, "4": 49, "5": 10, "6": 1}}, "structure_before_relaxing_made_from_the_r2scan_host": {"lattice_angstrom": [[12.016, 0.162, -0.108], [0.164, 12.496, -0.089], [-0.107, -0.09, 12.37]], "positions_angstrom": {"La1": [8.09, 1.04, 2.44], "La2": [10.42, 8.41, 5.29], "La3": [-0.1, 2.39, 2.33], "La4": [3.98, 11.62, 10.92], "La5": [6.99, 3.82, 8.95], "La6": [6.84, 1.63, 11.67], "La7": [10.46, 0.33, 5.22], "La8": [6.87, 6.96, 11.58], "La9": [8.24, 8.17, 2.29], "La10": [6.95, 2.65, 5.37], "La11": [9.88, 7.03, 9.17], "La12": [1.73, 8.96, 7.64], "La13": [4.09, 5.59, 7.23], "La14": [5.44, 10.59, 2.0], "La15": [4.31, 4.54, 11.42], "La16": [10.5, 10.83, 1.85], "La17": [5.06, 8.24, 4.88], "La18": [2.74, 5.06, 3.24], "La19": [1.53, 2.1, 5.25], "La20": [10.28, 0.56, 11.14], "La21": [1.36, 2.12, 11.33], "La22": [0.82, 9.83, 11.17], "La23": [10.09, 4.97, 3.71], "La24": [1.81, 8.53, 3.94], "La25": [10.39, 3.1, 8.25], "La26": [7.29, 0.26, 8.06], "La27": [10.23, 10.38, 8.37], "La28": [7.69, 10.49, 11.68], "La29": [0.91, -0.04, 8.38], "La30": [6.61, 9.13, 8.41], "La31": [4.17, 1.62, 1.96], "La32": [3.94, 2.12, 8.11], "La33": [3.46, 7.8, 0.71], "La34": [1.84, 11.6, 1.88], "La35": [6.62, 4.45, 1.97], "La36": [7.77, 6.21, 6.21], "La37": [7.89, 10.69, 4.97], "La38": [4.38, 11.75, 5.57], "La39": [9.56, 4.2, 12.11], "La40": [11.58, 7.22, 1.03], "La41": [1.01, 6.06, 10.17], "O42": [9.82, 9.05, 0.65], "O43": [1.26, 7.61, 11.94], "O44": [11.86, 8.51, 9.18], "O45": [8.92, 2.59, 10.29], "O46": [5.72, 7.41, 7.06], "O47": [6.34, 10.86, 6.94], "O48": [0.58, 9.56, 2.28], "O49": [10.22, 6.06, 5.81], "O50": [6.15, 2.35, 3.12], "O51": [3.91, 8.79, 2.81], "O52": [0.32, 0.38, 3.64], "O53": [2.62, 3.73, 6.58], "O54": [11.26, 2.4, 12.38], "O55": [11.62, 11.53, 9.78], "O56": [3.37, 6.47, 4.98], "O57": [8.02, 0.51, 4.67], "O58": [4.53, 4.22, 9.1], "O59": [2.13, 6.62, 8.14], "O60": [2.72, 0.95, 9.76], "O61": [5.93, 1.59, 9.54], "O62": [8.09, 8.43, 10.17], "O63": [5.25, 2.86, 0.33], "O64": [6.81, 4.64, 11.18], "O65": [5.87, 10.48, 10.16], "O66": [5.72, 10.38, 4.26], "O67": [11.59, 5.16, 8.44], "O68": [8.32, 2.35, 7.31], "O69": [7.88, 10.73, 2.4], "O70": [11.08, 4.86, 1.6], "O71": [0.34, 4.13, 4.52], "O72": [11.8, 1.82, 9.55], "O73": [8.12, 6.11, 1.14], "O74": [1.67, 6.81, 2.33], "O75": [3.26, 9.58, 5.79], "O76": [7.74, 4.77, 4.2], "O77": [6.17, 4.46, 6.73], "O78": [0.59, 7.74, 5.82], "O79": [8.89, 12.37, 12.69], "O80": [10.71, 6.13, 11.22], "O81": [5.46, 1.21, 6.56], "O82": [3.86, 12.18, 3.16], "O83": [8.54, 5.4, 8.36], "O84": [1.99, 4.29, 11.29], "O85": [2.57, 0.61, 6.73], "O86": [9.27, 11.73, 6.82], "O87": [14.35, 10.63, 9.37], "O88": [2.57, 0.74, 0.43], "O89": [5.75, -0.14, 0.42], "O90": [3.02, 10.16, 12.54], "O91": [4.43, 5.47, 1.65], "O92": [7.6, 8.12, 4.58], "O93": [12.02, 11.83, 0.25], "O94": [8.65, 11.66, 9.81], "O95": [4.6, 6.82, 11.29], "O96": [10.21, 10.54, 4.2], "O97": [9.96, 2.22, 3.42], "O98": [6.44, 8.77, 0.72], "O99": [10.35, 7.37, 3.17], "O100": [0.09, 10.6, 7.09], "O101": [2.34, 2.74, 2.95], "O102": [8.15, 2.97, 0.99], "O103": [11.69, 1.76, 6.62], "O104": [8.92, 8.48, 7.31], "Mn105": [0.61, 5.46, 6.5]}}, "gap_in_hse06_ev": 4.67, "gap_in_r2scan_ev": 3.67, "levels": [{"charges": "+2/+1", "above_valence_edge_in_hse06_ev": 0.42, "below_conduction_edge_in_hse06_ev": 4.24, "above_valence_edge_in_r2scan_ev": 0.33}, {"charges": "+1/0", "above_valence_edge_in_hse06_ev": 1.63, "below_conduction_edge_in_hse06_ev": 3.03, "above_valence_edge_in_r2scan_ev": 1.45}, {"charges": "0/−1", "above_valence_edge_in_hse06_ev": 2.39, "below_conduction_edge_in_hse06_ev": 2.27, "above_valence_edge_in_r2scan_ev": 2.07}], "vertical_levels": [{"from_charge": "+2", "to_charge": "+1", "above_valence_edge_in_hse06_ev": 1.94, "below_conduction_edge_in_hse06_ev": 2.72}, {"from_charge": "+1", "to_charge": "0", "above_valence_edge_in_hse06_ev": 3.12, "below_conduction_edge_in_hse06_ev": 1.54}, {"from_charge": "0", "to_charge": "+1", "above_valence_edge_in_hse06_ev": 0.25, "below_conduction_edge_in_hse06_ev": 4.42}, {"from_charge": "0", "to_charge": "−1", "above_valence_edge_in_hse06_ev": 4.32, "below_conduction_edge_in_hse06_ev": 0.34}, {"from_charge": "−1", "to_charge": "0", "above_valence_edge_in_hse06_ev": 0.52, "below_conduction_edge_in_hse06_ev": 4.15}], "u_by_charge_in_hse06_ev": {"+1": 1.21, "0": 0.76}, "states_in_hse06": [{"charge": "+2", "unpaired_electrons": 2, "carriers": "on or beside the defect", "lowest_of_the_charges_tried_at_fermi_levels": "below 0.42 eV", "formation_energy_in_r2scan_ev": 2.29, "correction_included_in_hse06_ev": -0.04, "bonds_of_the_added_Mn": "O at 1.64, O at 1.74, O at 1.77, O at 1.91, O at 1.97 Å", "atoms_with_most_spin": [{"atom": "Mn105", "spin": 2.02}], "other_minima": [{"uncorrected_energy_over_this_in_hse06_ev": -0.03, "unpaired_electrons": 4, "carriers": "some trapped elsewhere in the film"}], "unpaired_electrons_tried_in_either_method": [0, 2, 4], "starts": {"HSE06": 2, "r²SCAN": 18}, "largest_force_ev_per_angstrom": 0.037, "relaxed_positions_of_atoms_that_moved_over_0.15_angstrom": {"La1": [7.65, 0.74, 2.2], "La2": [10.25, 8.49, 5.28], "La3": [0.07, 2.26, 2.24], "La4": [4.05, 11.5, 10.76], "La8": [6.73, 6.91, 11.67], "La11": [9.77, 7.13, 9.29], "La17": [5.12, 8.42, 4.98], "La18": [3.01, 5.17, 3.37], "La19": [1.37, 2.55, 5.6], "La23": [10.31, 4.96, 3.92], "La31": [3.93, 1.82, 2.16], "La37": [7.85, 10.88, 4.88], "La38": [4.27, 11.85, 5.49], "O42": [9.89, 8.94, 0.77], "O48": [0.63, 9.51, 2.41], "O49": [10.41, 6.17, 6.02], "O52": [-0.25, 0.06, 3.13], "O53": [3.18, 3.6, 6.48], "O56": [3.58, 6.65, 4.98], "O57": [8.34, 0.74, 4.34], "O59": [1.79, 6.48, 7.85], "O62": [7.96, 8.33, 10.27], "O63": [5.06, 2.7, 0.31], "O64": [6.71, 4.52, 11.25], "O66": [5.67, 10.55, 4.18], "O67": [11.59, 5.46, 8.14], "O70": [11.08, 4.79, 1.74], "O71": [0.7, 4.97, 5.65], "O76": [7.95, 4.71, 4.26], "O78": [0.38, 7.65, 6.1], "O80": [10.81, 5.98, 11.14], "O81": [5.55, 1.09, 6.51], "O82": [3.77, 12.25, 3.06], "O85": [2.51, 0.74, 6.67], "O88": [2.01, 1.21, 0.96], "O89": [5.86, -0.25, 0.36], "O91": [4.53, 5.36, 1.71], "O92": [7.7, 8.25, 4.64], "O93": [12.03, 11.63, 0.11], "O95": [4.45, 6.78, 11.38], "O97": [11.18, 2.82, 4.23], "O101": [2.17, 2.95, 3.35], "O103": [11.64, 1.69, 6.82], "Mn105": [0.19, 6.03, 6.8]}}, {"charge": "+1", "unpaired_electrons": 3, "carriers": "on or beside the defect", "lowest_of_the_charges_tried_at_fermi_levels": "above 0.42 eV and below 1.63 eV", "formation_energy_in_r2scan_ev": 2.62, "correction_included_in_hse06_ev": -0.07, "bonds_of_the_added_Mn": "O at 1.76, O at 1.85, O at 1.90, O at 1.92, O at 1.95 Å", "atoms_with_most_spin": [{"atom": "Mn105", "spin": 2.87}], "unpaired_electrons_tried_in_either_method": [1, 3], "starts": {"HSE06": 1, "r²SCAN": 14}, "largest_force_ev_per_angstrom": 0.022, "relaxed_positions_of_atoms_that_moved_over_0.15_angstrom": {"La1": [7.71, 0.7, 2.23], "La3": [0.03, 2.25, 2.27], "La4": [4.08, 11.53, 10.72], "La8": [6.77, 6.88, 11.7], "La11": [9.76, 7.1, 9.25], "La15": [4.25, 4.4, 11.45], "La17": [5.12, 8.47, 5.0], "La18": [2.81, 5.13, 3.56], "La19": [1.26, 2.64, 5.68], "La23": [10.42, 5.0, 4.02], "La31": [3.93, 2.01, 2.17], "La33": [3.24, 7.94, 0.73], "La35": [6.8, 4.38, 2.22], "La37": [7.86, 10.84, 4.9], "La38": [4.23, 11.93, 5.41], "O42": [9.93, 8.92, 0.75], "O49": [10.4, 6.26, 6.13], "O52": [-0.25, 0.03, 3.13], "O53": [3.19, 3.65, 6.44], "O56": [3.63, 6.68, 5.01], "O57": [8.37, 0.7, 4.38], "O59": [1.77, 6.52, 7.87], "O62": [7.98, 8.29, 10.25], "O63": [4.78, 2.41, 0.02], "O64": [6.66, 4.46, 11.29], "O65": [5.91, 10.54, 10.0], "O66": [5.68, 10.61, 4.18], "O67": [11.67, 5.17, 8.14], "O70": [11.06, 4.8, 1.78], "O71": [0.65, 5.0, 5.47], "O73": [7.98, 6.17, 1.21], "O75": [3.17, 9.7, 5.74], "O76": [8.02, 4.68, 4.32], "O79": [9.02, 12.24, 12.7], "O80": [10.74, 5.96, 11.15], "O82": [3.8, 12.31, 3.03], "O84": [1.93, 4.3, 11.14], "O85": [2.49, 0.78, 6.68], "O88": [1.96, 1.28, 1.02], "O89": [5.98, -0.33, 0.31], "O91": [4.45, 4.56, 2.08], "O93": [12.09, 11.66, 0.06], "O95": [4.49, 6.68, 11.7], "O97": [11.12, 2.78, 4.27], "O101": [2.05, 2.92, 3.44], "O102": [8.11, 2.83, 1.08], "O103": [11.6, 1.64, 6.86], "Mn105": [0.2, 6.04, 6.82]}}, {"charge": "0", "unpaired_electrons": 4, "carriers": "on or beside the defect", "lowest_of_the_charges_tried_at_fermi_levels": "above 1.63 eV and below 2.39 eV", "formation_energy_in_r2scan_ev": 4.06, "bonds_of_the_added_Mn": "O at 1.91, O at 1.97, O at 1.99, O at 2.00, O at 2.09 Å", "atoms_with_most_spin": [{"atom": "Mn105", "spin": 3.74}, {"atom": "O71", "spin": 0.11, "from_the_added_atom_angstrom": 2.1, "bonds": "Mn at 2.09, La at 2.35, La at 2.45, La at 2.58 Å"}], "unpaired_electrons_tried_in_either_method": [0, 2, 4], "starts": {"HSE06": 1, "r²SCAN": 16}, "largest_force_ev_per_angstrom": 0.032, "relaxed_positions_of_atoms_that_moved_over_0.15_angstrom": {"La1": [7.71, 0.7, 2.23], "La3": [0.02, 2.21, 2.28], "La4": [4.08, 11.55, 10.73], "La6": [6.71, 1.71, 11.63], "La8": [6.78, 6.87, 11.7], "La15": [4.24, 4.39, 11.47], "La17": [5.11, 8.47, 5.01], "La18": [2.7, 5.11, 3.6], "La19": [1.21, 2.68, 5.66], "La23": [10.49, 4.99, 4.03], "La31": [3.93, 2.01, 2.17], "La33": [3.24, 7.93, 0.74], "La35": [6.77, 4.38, 2.25], "La37": [7.86, 10.83, 4.91], "La38": [4.22, 11.93, 5.41], "La39": [9.59, 4.09, 12.22], "O42": [9.91, 8.93, 0.74], "O49": [10.33, 6.24, 6.11], "O52": [-0.23, -0.01, 3.14], "O53": [3.16, 3.65, 6.47], "O56": [3.61, 6.68, 5.0], "O57": [8.36, 0.68, 4.39], "O59": [1.81, 6.55, 7.92], "O62": [7.99, 8.29, 10.26], "O63": [4.76, 2.39, 0.0], "O64": [6.64, 4.44, 11.3], "O65": [5.92, 10.54, 10.01], "O66": [5.68, 10.6, 4.19], "O67": [11.61, 5.2, 8.25], "O70": [11.09, 4.79, 1.76], "O71": [0.68, 4.91, 5.19], "O73": [7.96, 6.16, 1.22], "O75": [3.16, 9.71, 5.74], "O76": [7.99, 4.66, 4.33], "O79": [9.03, 12.23, 12.71], "O82": [3.8, 12.3, 3.03], "O84": [1.92, 4.31, 11.16], "O85": [2.5, 0.77, 6.69], "O88": [1.96, 1.25, 1.01], "O89": [5.99, -0.33, 0.32], "O91": [4.42, 4.51, 2.1], "O93": [12.08, 11.66, 0.07], "O95": [4.5, 6.68, 11.72], "O97": [11.06, 2.7, 4.25], "O101": [2.05, 2.84, 3.42], "O102": [8.1, 2.83, 1.1], "O103": [11.58, 1.66, 6.88], "Mn105": [0.19, 6.07, 6.86]}}, {"charge": "−1", "unpaired_electrons": 5, "carriers": "on or beside the defect", "lowest_of_the_charges_tried_at_fermi_levels": "above 2.39 eV", "formation_energy_in_r2scan_ev": 6.13, "correction_included_in_hse06_ev": 0.18, "bonds_of_the_added_Mn": "O at 1.99, O at 2.03, O at 2.11, O at 2.13 Å", "atoms_with_most_spin": [{"atom": "Mn105", "spin": 4.58}], "unpaired_electrons_tried_in_either_method": [1, 3, 5], "starts": {"HSE06": 1, "r²SCAN": 18}, "largest_force_ev_per_angstrom": 0.024, "relaxed_positions_of_atoms_that_moved_over_0.15_angstrom": {"La1": [7.73, 0.67, 2.23], "La3": [0.03, 2.17, 2.25], "La4": [4.12, 11.57, 10.7], "La7": [10.6, 0.26, 5.2], "La8": [6.84, 6.83, 11.69], "La15": [4.27, 4.37, 11.45], "La17": [5.1, 8.44, 4.98], "La18": [2.65, 5.1, 3.59], "La19": [1.19, 2.63, 5.62], "La23": [10.35, 4.91, 3.9], "La27": [10.29, 10.45, 8.24], "La30": [6.72, 9.05, 8.34], "La31": [3.93, 1.98, 2.16], "La33": [3.24, 7.91, 0.74], "La35": [6.73, 4.33, 2.19], "La38": [4.23, 11.91, 5.39], "O42": [9.89, 8.94, 0.71], "O47": [6.35, 10.72, 6.85], "O48": [0.73, 9.51, 2.31], "O49": [10.06, 6.13, 5.92], "O50": [6.13, 2.17, 3.17], "O52": [-0.21, -0.04, 3.13], "O53": [2.96, 3.71, 6.62], "O56": [3.57, 6.67, 5.02], "O57": [8.37, 0.62, 4.38], "O59": [2.41, 6.91, 8.43], "O62": [8.0, 8.29, 10.24], "O63": [4.86, 2.41, 0.05], "O64": [6.7, 4.42, 11.3], "O65": [5.94, 10.55, 9.96], "O66": [5.69, 10.58, 4.17], "O71": [0.6, 4.84, 5.0], "O73": [7.98, 6.13, 1.23], "O75": [3.17, 9.71, 5.71], "O76": [7.89, 4.59, 4.25], "O79": [9.04, 12.21, 12.69], "O81": [5.51, 1.08, 6.49], "O82": [3.81, 12.26, 3.01], "O85": [2.51, 0.78, 6.66], "O86": [9.18, 11.77, 6.7], "O88": [1.99, 1.23, 0.96], "O89": [6.0, -0.36, 0.29], "O91": [4.38, 4.46, 2.14], "O93": [12.09, 11.63, 0.06], "O95": [4.57, 6.61, 11.83], "O96": [10.13, 10.41, 4.17], "O97": [11.0, 2.63, 4.19], "O98": [6.57, 8.83, 0.64], "O100": [0.1, 10.76, 6.97], "O101": [2.07, 2.79, 3.41], "O102": [8.13, 2.8, 1.1], "O103": [11.58, 1.67, 6.86], "Mn105": [0.08, 5.84, 6.64]}}]}